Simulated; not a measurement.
{"formula": "TcCl3", "space_group": "C2/m", "property": "refractive index and optical absorption", "method": {"name": "r²SCAN+rVV10 by independent particles, moved to HSE06's gap, without excitons, local fields, phonons or spin–orbit coupling", "program": "dft", "known_error": "We have no test on magnets, and in our tests on 54 other crystals with direct gaps over 1.2 eV, it missed the refractive index measured below the gap by 3% on average."}, "notes": ["The onsets share the error of HSE06's gap. In our one test on a magnet of a 4d or 5d metal HSE06's gap was about 2 eV wider than the measured one, and in 44 magnetic insulators of 3d metals it missed by 0.7 eV on average.", "The remaining notes are on the crystal's structure and ground state.", "A real form can lie above another if it is made at high pressure or temperature. DFT can also misrank two forms, as r²SCAN puts rutile above anatase, and hcp Co above bcc.", "Without a U, the gap in r²SCAN+rVV10 of a compound with moments on an open d shell can be several times too narrow.", "r²SCAN+rVV10 can choose the wrong magnetic order, or give one to a crystal that really has none."], "caution": "Some of these results are doubtful; see the notes after them.", "values": {"refractive_index_at_long_wavelengths": 2.55, "electronic_permittivity": 6.67, "refractive_index_at_589_nm": 3.43, "refractive_index_at_589_nm_by_polarisation": {"at 8° from c": 2.4, "nearly perpendicular to the bc plane": 3.32, "along b": 4.57}, "birefringence_at_long_wavelengths": 0.938, "birefringence_at_589_nm": 2.178, "abbe_number": null, "onset_of_direct_absorption_at_1_per_μm_eV": 1.82, "onset_above_band_gap_eV": 0.06, "onset_of_direct_absorption_at_10_per_μm_eV": 1.85, "direct_absorption_at_589_nm_per_μm": 31, "efficiency_of_an_ideal_solar_cell_0.5_μm_thick_by_direct_absorption_percent": 25.7}, "structure": {"cell": {"a": 6.027, "b": 9.573, "c": 6.208, "beta": 107.9}, "sites": [["Tc", "4g", 0, 0.1408, 0], ["Cl", "4i", 0.249, 0, 0.2695], ["Cl", "8j", 0.2349, 0.3306, 0.2201]], "relaxed_in": "r²SCAN+rVV10", "starting_structure": "a measured one from the Crystallography Open Database"}, "ground_state": {"method": "r²SCAN+rVV10", "program": "dft", "energy_above_hull_meV_per_atom": 18, "magnetic_order": "antiferromagnetic", "kind_of_order_is_decided_in_this_method": false}, "notes_on_the_results": {"notes": ["Every transition is moved up by 1.52 eV, which makes the least direct gap 1.82 eV, as in HSE06. The band gap in HSE06 is 1.76 eV, and without phonons nothing is absorbed between the two.", "The transition across r²SCAN+rVV10's least direct gap is weak: its Kane energy 2|p|²/m is 0.04 eV, as a mean over polarisations. The first transition at that point whose mean Kane energy is 1 eV or more lies 2.60 eV higher. But absorption is strong just above that gap, so the transition across the least direct gap doesn't describe the edge.", "Some polarisation reaches 1 per μm at 1.82 eV, and at 2.12 eV all of them do, a spread of 0.30 eV. The first polarisation lies along b and the last at 8° from c, 90° apart.", "Up to 9 eV, the mean ε₂, smoothed by 0.1 eV, has 5 peaks, of which the lowest in energy and the most prominent are 8.3 at 2.1 eV, 9.0 at 4.5 eV, 5.7 at 6.7 eV and 6.6 at 7.5 eV.", "Light of 589 nm lies above the direct gap, so the index there is the real part of a complex one, which we haven't tested and which can change fast with the wavelength. The mean index doesn't rise from 656 nm to 486, where it is 3.27 and 2.29, so it has no Abbe number.", "The mean indices, the absorption, its onsets and the efficiency are from n and k averaged over the three principal polarisations, whose permittivities are the eigenvalues of the complex tensor. The electronic permittivity is the mean of those eigenvalues in the static limit, and so needn't be the mean index squared. At 589 nm the three polarisations have indices of 2.40, 3.32 and 4.57, and coefficients 4πk/λ of 0.69, 41 and 53 per μm. The onsets that are given for single polarisations are for linear ones, which needn't be these. Where the polarisations differ much, a real film or powder can be far from their mean, depending on its grains' size and orientation.", "Sunlight (AM1.5G) offers 20.8 mA/cm² above the band gap of 1.76 eV, of which a film 500 nm thick on a mirror, with no reflection at its front, absorbs 19.2 by direct transitions. With only the radiative loss of a perfect absorber with that gap, a film's efficiency would be 25.7%. That is as uncertain as the absorption near the edge.", "The shift exceeds the gap that it corrects, so the strength of the absorption near the edge is uncertain. Where that absorption is strong, the index is uncertain too, even at long wavelengths. In a magnet one shift for all transitions is crude, and those within an ion's own shell, which colour many such crystals, are missing. Local fields would lower the index and the absorption most for light polarised perpendicular to its layers. In our tests on four layered semiconductors, that index less the one within the layers was 0.2 to 0.6 too high, so a large birefringence may be half the real one, and a small one many times too small or of the wrong sign.", "The remaining notes are on the crystal's structure and ground state.", "The crystal lies 18 meV per atom above another structure of this formula, a measured one (COD 4103494) in space group R-3m.", "The magnetic order is undecided, since the lowest states are too close to rank with confidence."]}, "run_times": {"this_property": ["HSE06 single point with band energies (16 atoms, 30 k-points, bands at 6 k-points, spin-polarised): 56 s on 16 vCPUs (AMD EPYC).", "PBEsol+U single point, 2 runs (16 atoms, 9 k-points, spin-polarised): 12 to 13 s each on 4 vCPUs (AMD EPYC).", "PBEsol+U search for the lowest filling of the orbitals (16 atoms, 9 k-points, spin-polarised, light settings): 1.9 min on 4 vCPUs (AMD EPYC).", "HSE06 single point with band energies (16 atoms, 30 k-points, bands at 6 k-points, spin-polarised): 7.5 min on 16 vCPUs (AMD EPYC).", "r²SCAN+rVV10 single point with independent-particle optics, 2 runs (16 atoms, 147 k-points, spin-polarised): 52 s (1 k-point for the optics, 40 empty bands) and 12 min (85 empty bands, k·p interpolation between the k-points) on 16 vCPUs (AMD EPYC).", "Together these used 5.7 vCPU-hours."]}}